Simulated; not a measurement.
{"formula": "Ti2Ni2GeSb", "space_group": "I-42d", "property": "relaxed structure and formation energy", "method": {"name": "r²SCAN", "program": "dft", "known_error": "On alloys and other crystals with few anions or none in our tests, it missed measured formation enthalpies by 0.05 eV per atom and volumes by 1.5% on average. Its competing phases and elements may have used one too. Put on one zero, their energies agreed within 0.13 meV per atom in nine of ten, but about one magnetic run in fifty ended in another state."}, "notes": ["A learned potential took the relaxation's first steps, and DFT finished it. No distortion of lower symmetry was looked for, except any that an order of spins or orbitals brings, so the crystal may be unstable against one.", "The values with spin–orbit coupling rest on a further run, with no atom moved. All the others leave it out.", "The hull is built from a list of measured and predicted phases of these elements, in the same method. Most of those were relaxed by a learned potential and then loosely by DFT, which in a few left the potential's cell as it was.", "In our tests the cohesive energies of 22 transition metals missed by 0.4 eV per atom on average, and a compound carries its elements' errors in proportion.", "The states at the Fermi level are averaged over about 0.1 eV.", "Our list of phases has no other structure of this formula, so none was compared."], "values": {"formation_energy_eV_per_atom": -0.64, "energy_above_hull_meV_per_atom": 39, "cohesive_energy_eV_per_atom": 4.82, "band_gap_eV": 0.0, "states_at_fermi_level_per_eV_per_atom": 0.55, "unenhanced_sommerfeld_coefficient_mJ_per_K2_per_mol_of_atoms": 1.29, "density_g_per_cm3": 7.05, "volume_Å3_per_atom": 16.01, "magnetic_order": "none", "formation_energy_with_spin_orbit_eV_per_atom": -0.639, "band_gap_with_spin_orbit_eV": 0.0, "states_at_fermi_level_with_spin_orbit_per_eV_per_atom": 0.55, "dimensions_of_bonding": 3, "is_polar": false, "nearest_neighbours_Å": {"Ti–Ni": 2.43, "Ni–Ge": 2.46, "Ni–Sb": 2.53}, "neighbours": {"Ti": "4 Ni (2 at 2.43 and 2 at 2.57 Å), 3 Ge (1 at 2.81 and 2 at 2.89 Å) and 3 Sb (2 at 2.89 and 1 at 2.94 Å)", "Ni": "4 Ti (2 at 2.43 and 2 at 2.57 Å), 2 Ge at 2.46 Å and 2 Sb at 2.53 Å", "Ge": "4 Ni at 2.46 Å and 6 Ti (2 at 2.81 and 4 at 2.89 Å)", "Sb": "4 Ni at 2.53 Å and 6 Ti (4 at 2.89 and 2 at 2.94 Å)"}, "shortest_distances_of_other_pairs_Å": {"Ti–Ti": 3.99}, "lowest_mixture_of_other_formulas": [{"formula": "TiNiGe", "space_group": "F-43m", "share_of_atoms": 0.464, "formation_energy_eV_per_atom": -0.749, "structure_is_by_analogy": true}, {"formula": "Ti3Ni4Sb4", "space_group": "I-42m", "share_of_atoms": 0.393, "formation_energy_eV_per_atom": -0.629, "structure_is_from": "OQMD"}, {"formula": "Ti5GeSb2", "space_group": "I4/mcm", "share_of_atoms": 0.095, "formation_energy_eV_per_atom": -0.657, "structure_is_from": "OQMD"}, {"formula": "TiNi3", "space_group": "P6_3/mmc", "share_of_atoms": 0.048, "formation_energy_eV_per_atom": -0.465, "structure_is_from": "the Materials Project"}], "energy_above_that_mixture_meV_per_atom": 39}, "structure": {"cell": {"a": 5.778, "c": 11.509}, "sites": [["Ti", "8c", 0, 0, 0.2444], ["Ni", "8d", 0.2396, 0.25, 0.125], ["Ge", "4a", 0, 0, 0], ["Sb", "4b", 0, 0, 0.5]], "relaxed_in": "r²SCAN", "before_relaxation": {"source": "a guess, made by putting other elements into another crystal's structure, and relaxing or resizing it with learned potentials", "space_group": "I-42d", "cell": {"a": 5.777, "c": 11.511}, "sites": [["Ti", "8c", 0, 0, 0.2437], ["Ni", "8d", 0.2416, 0.25, 0.125], ["Ge", "4a", 0, 0, 0], ["Sb", "4b", 0, 0, 0.5]]}}, "notes_on_the_results": {"notes": ["The formation energy is relative to ω-Ti (lower in r²SCAN than its usual form), ferromagnetic fcc Ni, diamond Ge and rhombohedral Sb.", "The relaxed crystal is itself among the listed phases, one built by analogy with a form of Ti₂Ni₂GaSb.", "No lower state came from starting with parallel or opposed spins."]}, "run_times": {"relaxation_and_ground_state": ["The learned potential PET-OMat, first guess at the structure, which DFT may not use (12 atoms): 9 s on 4 vCPUs (AMD EPYC).", "r²SCAN single point, 9 runs (12 atoms): from 19 s (200 k-points, light settings) to 45 s (432 k-points) on 4 vCPUs (AMD EPYC), summing to 5.0 min.", "r²SCAN single point, 2 runs (24 atoms, 100 k-points, spin-polarised, light settings): 28 to 37 s each on 16 vCPUs (AMD EPYC).", "r²SCAN relaxation (12 atoms, 200 k-points, 5 steps): 15 s on 16 vCPUs (AMD EPYC).", "r²SCAN single point with band energies (12 atoms, 245 k-points, bands at 105 k-points): 15 s on 16 vCPUs (AMD EPYC).", "r²SCAN single point with density of states (12 atoms, 5×5×5 k-mesh, 10×10×10 k-mesh for the density of states): 18 s on 16 vCPUs (AMD EPYC).", "r²SCAN+SOC single point with density of states (12 atoms, 5×5×5 k-mesh, 10×10×10 k-mesh for the density of states): 55 s on 16 vCPUs (AMD EPYC).", "Together these used 65 vCPU-minutes."]}}